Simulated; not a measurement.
{"formula": "ZnSiP", "space_group": "C2/m", "property": "Bader charges", "method": {"name": "r²SCAN, with Bader's analysis of the density", "program": "our DFT code", "known_error": "In our tests on over 100 crystals, our DFT code's and VASP's mean charges of an element differed by 0.01 e in the median, and by about 0.3 e at most, in perchlorates, where our DFT code's match a calculation with all the electrons."}, "notes": ["A Bader charge is not an oxidation state: in a salt it's usually smaller, and in an alloy it also counts how the atoms share the space.", "Our own script averages the atoms' charges, and gives any maximum of the density on a bond between two like atoms of a non-metal or metalloid to those atoms."], "caution": "The crystal's structure or ground state is in some doubt; see the notes after the results.", "values": {"mean_charges_e": {"Zn": 0.65, "Si": 0.49, "P": -1.14}, "mean_basin_volumes_Å3": {"Zn": 13.9, "Si": 18.1, "P": 24.8}}, "structure": {"cell": {"a": 6.854, "b": 3.959, "c": 8.396, "beta": 92.2}, "sites": [["Zn", "4i", 0.2197, 0, 0.3717], ["Si", "4i", 0.1636, 0, 0.9537], ["P", "4i", 0.1156, 0, 0.6831]], "relaxed_in": "r²SCAN", "starting_structure": "a calculated one from the Alexandria database"}, "ground_state": {"method": "r²SCAN", "program": "our DFT code", "energy_above_hull_meV_per_atom": 91, "magnetic_order": "none"}, "notes_on_the_results": {"notes": ["The remaining notes are on the crystal's structure and ground state.", "In r²SCAN, a gap as narrow as this crystal's is often half the real one, or less."]}, "run_times": {"this_property": ["Our DFT code, r²SCAN single point with Bader charges (6 atoms, 384 k-points): 9 s on 4 vCPUs (AMD EPYC)."]}}